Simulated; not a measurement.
{"formula": "Th6Cd7", "space_group": "Pbam", "property": "plasma frequency and Fermi velocity", "method": {"name": "r²SCAN", "program": "The DFT code and BoltzTraP2 26.3.1", "known_error": "In our tests on 28 metals, its plasma frequencies missed the measured ones by 13% in the median and were mostly too high, most of all in the magnets Fe and FeSn, at 1.7 and 2.6 times the measured."}, "notes": ["BoltzTraP2 interpolated the bands from 966 irreducible k-points. The sums over the Fermi surface are at 300 K, without spin–orbit coupling. The plasma frequency is Drude's, unscreened. All electrons are taken to have one mean free path λ, which isn't calculated. Correlations that make electrons heavier are left out."], "structure": {"cell": {"a": 9.882, "b": 11.62, "c": 6.017}, "sites": [["Th", "4g", 0.0522, 0.373, 0], ["Th", "4g", 0.168, 0.0869, 0], ["Th", "4h", 0.1556, 0.5433, 0.5], ["Cd", "2b", 0, 0, 0.5], ["Cd", "4h", 0.0985, 0.2463, 0.5], ["Cd", "8i", 0.1526, 0.8198, 0.2452]], "relaxed_in": "r²SCAN", "starting_structure": "a measured one from the Crystallography Open Database"}, "values": {"plasma_frequency_eV": 1.89, "rms_fermi_velocity_1e5_m_per_s": 2.29, "resistivity_times_mean_free_path_1e-16_ohm_m2": 34.0, "lowest_plasma_frequency_eV": 1.69, "highest_plasma_frequency_eV": 2.2, "resistivity_times_mean_free_path_along_best_axis_1e-16_ohm_m2": 25.7, "resistivity_times_mean_free_path_along_worst_axis_1e-16_ohm_m2": 41.6}, "ground_state": {"method": "r²SCAN", "program": "dft", "energy_above_hull_meV_per_atom": 3, "magnetic_order": "none"}, "notes_on_the_results": {"notes": ["The plasma frequency is 2.20 eV along b, 1.74 along a and 1.69 along c, with a root mean square of 1.89. On their own k-mesh, these sums have 0.69 states per eV and atom at the Fermi level.", "The resistivity times λ is 25.7 × 10⁻¹⁶ Ω m² along b, 39.4 along a and 41.6 along c, with a harmonic mean of 34.0."]}, "run_times": {"this_property": ["r²SCAN single point with band energies, 9 runs (26 atoms, 72 k-points): from 37 s (bands at 28 k-points) to 4.4 min (bands at 966 k-points) on 16 vCPUs, summing to 19 min.", "BoltzTraP2, band interpolation and Boltzmann transport, 5 runs (26 atoms, 14 bands): from 3 s (28 irreducible k-points) to 8 s (966 irreducible k-points) on 4 vCPUs (AMD EPYC), summing to 21 s.", "Together these used 5.2 vCPU-hours."]}}